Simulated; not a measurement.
{"series": "Guests on P's site in InP (F-43m)", "what_changes": "the guest", "about": "These values are gathered from the members' own records, and the series may have further members that aren't given here. A pair of members is compared in the methods that have both. The methods disagree on it if two put it in opposite orders, each by more than any stated margin, and it's otherwise too close to tell if one is within that margin. Signs are counted likewise. A percentage is null where the mean size is within the margin. Agreement between methods doesn't show that they're right.", "quantities": [{"quantity": "the donor level, at which it stops being positive, in eV below the conduction-band bottom", "methods_and_checks": ["Each member is one guest atom in a supercell at one k-point, corrected for the cell's size, and usually by a larger cell in r²SCAN, which in narrow gaps has four. With VASP its structures were searched for in PBEsol and relaxed in r²SCAN, with rVV10 where that is named. The hybrids HSE06 and DD-RSH-CAM, in our DFT code, start mainly from those and from each other's, and r²SCAN's levels are set against HSE06's band edges, so the three aren't independent. Spin–orbit coupling is left out. Where an element has several sites, members may be on different ones. A value that isn't settled is left out, and the members' own records have further doubts. On 104 measured levels r²SCAN was 14% of the gap off on average, which passed our mark. It missed on 3d metals on a site and in Ge. On 105 measured levels HSE06 was 13% of the gap off on average, which passed our mark. It missed on 3d metals on a site, on interstitials and in Ge. On 98 measured levels DD-RSH-CAM was 16% of the gap off on average, which passed our mark. It missed on 3d metals on a site, on interstitials, in Ge, on single acceptors, on interstitial hydrogen and on 3d metals. The tests of the method as it's run here weren't blind: the calculation, and our rules for which values count, were refined after results on those cases had been seen, though nothing was fitted to them. In earlier blind tests against measurement, all three passed our mark on hydrogen and missed it on single donors, and r²SCAN passed it on 3d metals and missed it on single acceptors. A level in the gap is never negative, so the tally of signs says nothing here."], "members": [{"member": "H", "note": "It is (+2/0) in each method.", "r²SCAN+rVV10": 0.83, "HSE06": 0.71, "DD-RSH-CAM": 0.76}, {"member": "B", "note": "None is counted, though there may be one, in each method."}, {"member": "C", "note": "None was found in each method."}, {"member": "N", "note": "None was found in each method."}, {"member": "O", "note": "It has no larger supercell.", "r²SCAN+rVV10": 0.51, "HSE06": 0.43, "DD-RSH-CAM": 0.49}, {"member": "F", "note": "It is (+2/0) in each method.", "r²SCAN+rVV10": 0.83, "HSE06": 0.69, "DD-RSH-CAM": 0.75}, {"member": "Si", "note": "None is counted, though there may be one, in r²SCAN+rVV10 and HSE06.", "DD-RSH-CAM": 1.27}, {"member": "S", "note": "A hydrogen-like model gives it in each method.", "r²SCAN+rVV10": 0.01, "HSE06": 0.0, "DD-RSH-CAM": 0.0}, {"member": "Cl", "note": "It is (+2/0) in each method.", "r²SCAN+rVV10": 0.18, "HSE06": 0.08, "DD-RSH-CAM": 0.1}, {"member": "Ge", "note": "None was found in HSE06. None is counted, though there may be one, in r²SCAN+rVV10.", "DD-RSH-CAM": 1.4}, {"member": "As", "note": "None was found in each method."}, {"member": "Se", "note": "A hydrogen-like model gives it in each method.", "r²SCAN+rVV10": 0.01, "HSE06": 0.0, "DD-RSH-CAM": 0.0}, {"member": "Sn", "note": "It isn't settled in r²SCAN+rVV10.", "HSE06": 1.3, "DD-RSH-CAM": 1.24}, {"member": "Sb", "note": "None was found in each method."}, {"member": "Te", "note": "A hydrogen-like model gives it in each method.", "r²SCAN+rVV10": 0.01, "HSE06": 0.0, "DD-RSH-CAM": 0.0}, {"member": "I", "note": "A hydrogen-like model gives it in each method.", "r²SCAN+rVV10": 0.01, "HSE06": 0.0, "DD-RSH-CAM": 0.0}, {"member": "Bi", "note": "None is counted, though there may be one, in r²SCAN+rVV10.", "HSE06": 1.33, "DD-RSH-CAM": 1.28}], "agreement": {"margin": 0.05, "all methods": {"on_each_member's_sign": {"agree": 6, "disagree": 0, "too_close_to_tell": 4}, "on_each_pair's_order": {"agree": 37, "disagree": 0, "too_close_to_tell": 8}}, "HSE06 against DD-RSH-CAM": {"on_each_member's_sign": {"agree": 6, "disagree": 0, "too_close_to_tell": 4}, "on_each_pair's_order": {"agree": 37, "disagree": 0, "too_close_to_tell": 8}, "mean_difference": -0.008, "mean_absolute_difference_as_percent_of_the_mean_size": 6.5, "mean_absolute_difference_in_changes_between_members_as_percent_of_their_mean_size": 8.1}, "r²SCAN+rVV10 against DD-RSH-CAM": {"on_each_member's_sign": {"agree": 4, "disagree": 0, "too_close_to_tell": 4}, "on_each_pair's_order": {"agree": 21, "disagree": 0, "too_close_to_tell": 7}, "mean_difference": 0.0362, "mean_absolute_difference_as_percent_of_the_mean_size": 13.8, "mean_absolute_difference_in_changes_between_members_as_percent_of_their_mean_size": 9.7}}}, {"quantity": "the acceptor level, at which it turns negative, in eV above the valence-band top", "methods_and_checks": ["Each member is one guest atom in a supercell at one k-point, corrected for the cell's size, and usually by a larger cell in r²SCAN, which in narrow gaps has four. With VASP its structures were searched for in PBEsol and relaxed in r²SCAN, with rVV10 where that is named. The hybrids HSE06 and DD-RSH-CAM, in our DFT code, start mainly from those and from each other's, and r²SCAN's levels are set against HSE06's band edges, so the three aren't independent. Spin–orbit coupling is left out. Where an element has several sites, members may be on different ones. A value that isn't settled is left out, and the members' own records have further doubts. On 104 measured levels r²SCAN was 14% of the gap off on average, which passed our mark. It missed on 3d metals on a site and in Ge. On 105 measured levels HSE06 was 13% of the gap off on average, which passed our mark. It missed on 3d metals on a site, on interstitials and in Ge. On 98 measured levels DD-RSH-CAM was 16% of the gap off on average, which passed our mark. It missed on 3d metals on a site, on interstitials, in Ge, on single acceptors, on interstitial hydrogen and on 3d metals. The tests of the method as it's run here weren't blind: the calculation, and our rules for which values count, were refined after results on those cases had been seen, though nothing was fitted to them. In earlier blind tests against measurement, all three passed our mark on hydrogen and missed it on single donors, and r²SCAN passed it on 3d metals and missed it on single acceptors. A level in the gap is never negative, so the tally of signs says nothing here."], "members": [{"member": "H", "note": "None was found in each method."}, {"member": "B", "note": "It is probably shallower than is given in r²SCAN+rVV10.", "r²SCAN+rVV10": 0.11, "HSE06": 0.31, "DD-RSH-CAM": 0.4}, {"member": "C", "note": "A hydrogen-like model gives it in each method.", "r²SCAN+rVV10": 0.04, "HSE06": 0.04, "DD-RSH-CAM": 0.04}, {"member": "N", "note": "None was found in each method."}, {"member": "O", "note": "It has no larger supercell.", "r²SCAN+rVV10": 1.25, "HSE06": 1.32, "DD-RSH-CAM": 1.3}, {"member": "F", "note": "None was found in each method."}, {"member": "Si", "r²SCAN+rVV10": 0.19, "HSE06": 0.3, "DD-RSH-CAM": 0.39}, {"member": "S", "note": "None was found in each method."}, {"member": "Cl", "note": "None is counted, though there may be one, in each method."}, {"member": "Ge", "r²SCAN+rVV10": 0.24, "HSE06": 0.38, "DD-RSH-CAM": 0.46}, {"member": "As", "note": "None was found in each method."}, {"member": "Se", "note": "None was found in each method."}, {"member": "Sn", "note": "It rests on a trapped carrier's orbital in r²SCAN+rVV10.", "r²SCAN+rVV10": 0.67, "HSE06": 0.59, "DD-RSH-CAM": 0.68}, {"member": "Sb", "note": "None was found in each method."}, {"member": "Te", "note": "None was found in each method."}, {"member": "I", "note": "None was found in each method."}, {"member": "Bi", "note": "None was found in HSE06 and DD-RSH-CAM. None is counted, though there may be one, in r²SCAN+rVV10."}], "agreement": {"margin": 0.05, "all methods": {"on_each_member's_sign": {"agree": 5, "disagree": 0, "too_close_to_tell": 1}, "on_each_pair's_order": {"agree": 13, "disagree": 0, "too_close_to_tell": 2}}, "HSE06 against r²SCAN+rVV10": {"on_each_member's_sign": {"agree": 5, "disagree": 0, "too_close_to_tell": 1}, "on_each_pair's_order": {"agree": 13, "disagree": 0, "too_close_to_tell": 2}, "mean_difference": 0.0733, "mean_absolute_difference_as_percent_of_the_mean_size": 24.0, "mean_absolute_difference_in_changes_between_members_as_percent_of_their_mean_size": 23.9}, "DD-RSH-CAM against r²SCAN+rVV10": {"on_each_member's_sign": {"agree": 5, "disagree": 0, "too_close_to_tell": 1}, "on_each_pair's_order": {"agree": 13, "disagree": 0, "too_close_to_tell": 2}, "mean_difference": 0.128, "mean_absolute_difference_as_percent_of_the_mean_size": 30.8, "mean_absolute_difference_in_changes_between_members_as_percent_of_their_mean_size": 28.7}}}, {"quantity": "formation energy from the elements at 0 K, with the Fermi level in mid-gap, in eV", "methods_and_checks": ["The guest comes from its element at 0 K, and any atom that it replaces returns to its own, so no compound limits their chemical potentials. The Fermi level is in the middle of HSE06's gap, and each method has its own lowest charge there. The elements have r²SCAN's structures and magnetic orders in each method, but for weak moments and moves worth under 0.05 eV, and any change that r²SCAN found in a larger supercell is added in each. Unless it's noted otherwise, the r²SCAN and rev-vdW-DF2 values are VASP's, shifted by our DFT code's difference from it on single points in r²SCAN. The HSE06 value comes from the same code and supercells as its levels, with no dispersion forces. The rev-vdW-DF2 value comes from single points in VASP on r²SCAN's structures and spins, at each charge within 0.5 eV of the lowest in r²SCAN. HSE06's and rev-vdW-DF2's formation energies haven't been checked against measurements."], "members": [{"member": "H", "r²SCAN+rVV10": 2.73, "HSE06": 2.83, "rev-vdW-DF2": 2.24}, {"member": "B", "r²SCAN+rVV10": 3.38, "HSE06": 3.54, "rev-vdW-DF2": 2.91}, {"member": "C", "r²SCAN+rVV10": 3.12, "HSE06": 3.31, "rev-vdW-DF2": 2.75}, {"member": "N", "r²SCAN+rVV10": 1.3, "HSE06": 1.69, "rev-vdW-DF2": 1.04}, {"member": "O", "note": "It has no larger supercell.", "r²SCAN+rVV10": -0.84, "HSE06": -0.49, "rev-vdW-DF2": -1.13}, {"member": "F", "note": "The charge in mid-gap is 0 in r²SCAN+rVV10, +2 in HSE06, 0 in rev-vdW-DF2.", "r²SCAN+rVV10": -1.52, "HSE06": -1.26, "rev-vdW-DF2": -1.78}, {"member": "Si", "r²SCAN+rVV10": 1.76, "HSE06": 1.8, "rev-vdW-DF2": 1.55}, {"member": "S", "r²SCAN+rVV10": -0.77, "HSE06": -0.71, "rev-vdW-DF2": -0.71}, {"member": "Cl", "r²SCAN+rVV10": -0.37, "HSE06": -0.15, "rev-vdW-DF2": -0.29}, {"member": "Ge", "r²SCAN+rVV10": 1.53, "HSE06": 1.6, "rev-vdW-DF2": 1.35}, {"member": "As", "r²SCAN+rVV10": 0.02, "HSE06": 0.03, "rev-vdW-DF2": 0.08}, {"member": "Se", "r²SCAN+rVV10": -0.69, "HSE06": -0.69, "rev-vdW-DF2": -0.55}, {"member": "Sn", "r²SCAN+rVV10": 2.07, "HSE06": 2.15, "rev-vdW-DF2": 1.91}, {"member": "Sb", "r²SCAN+rVV10": 0.67, "HSE06": 0.67, "rev-vdW-DF2": 0.77}, {"member": "Te", "r²SCAN+rVV10": -0.05, "HSE06": -0.08, "rev-vdW-DF2": 0.13}, {"member": "I", "r²SCAN+rVV10": 0.74, "HSE06": 0.77, "rev-vdW-DF2": 0.87}, {"member": "Bi", "r²SCAN+rVV10": 1.24, "HSE06": 1.24, "rev-vdW-DF2": 1.28}], "agreement": {"margin": 0.1, "all methods": {"on_each_member's_sign": {"agree": 15, "disagree": 0, "too_close_to_tell": 2}, "on_each_pair's_order": {"agree": 127, "disagree": 3, "too_close_to_tell": 6}}, "HSE06 against r²SCAN+rVV10": {"on_each_member's_sign": {"agree": 15, "disagree": 0, "too_close_to_tell": 2}, "on_each_pair's_order": {"agree": 128, "disagree": 1, "too_close_to_tell": 7}, "mean_difference": 0.114, "mean_absolute_difference_as_percent_of_the_mean_size": 8.7, "mean_absolute_difference_in_changes_between_members_as_percent_of_their_mean_size": 8.2}, "rev-vdW-DF2 against r²SCAN+rVV10": {"on_each_member's_sign": {"agree": 15, "disagree": 0, "too_close_to_tell": 2}, "on_each_pair's_order": {"agree": 130, "disagree": 0, "too_close_to_tell": 6}, "mean_difference": -0.112, "mean_absolute_difference_as_percent_of_the_mean_size": 15.3, "mean_absolute_difference_in_changes_between_members_as_percent_of_their_mean_size": 15.0}}}, {"quantity": "its charge with the Fermi level in mid-gap", "methods_and_checks": ["Each member is one guest atom in a supercell at one k-point, corrected for the cell's size, and usually by a larger cell in r²SCAN, which in narrow gaps has four. With VASP its structures were searched for in PBEsol and relaxed in r²SCAN, with rVV10 where that is named. The hybrids HSE06 and DD-RSH-CAM, in our DFT code, start mainly from those and from each other's, and r²SCAN's levels are set against HSE06's band edges, so the three aren't independent. Spin–orbit coupling is left out. Where an element has several sites, members may be on different ones. A value that isn't settled is left out, and the members' own records have further doubts. On 104 measured levels r²SCAN was 14% of the gap off on average, which passed our mark. It missed on 3d metals on a site and in Ge. On 105 measured levels HSE06 was 13% of the gap off on average, which passed our mark. It missed on 3d metals on a site, on interstitials and in Ge. On 98 measured levels DD-RSH-CAM was 16% of the gap off on average, which passed our mark. It missed on 3d metals on a site, on interstitials, in Ge, on single acceptors, on interstitial hydrogen and on 3d metals. The tests of the method as it's run here weren't blind: the calculation, and our rules for which values count, were refined after results on those cases had been seen, though nothing was fitted to them. In earlier blind tests against measurement, all three passed our mark on hydrogen and missed it on single donors, and r²SCAN passed it on 3d metals and missed it on single acceptors. In the tallies, a charge of 0 or two equal charges count as too close to tell."], "members": [{"member": "H", "r²SCAN+rVV10": 0.0, "HSE06": 0.0, "DD-RSH-CAM": 0.0}, {"member": "B", "r²SCAN+rVV10": -2.0, "HSE06": -2.0, "DD-RSH-CAM": -2.0}, {"member": "C", "r²SCAN+rVV10": -1.0, "HSE06": -1.0, "DD-RSH-CAM": -1.0}, {"member": "N", "r²SCAN+rVV10": 0.0, "HSE06": 0.0, "DD-RSH-CAM": 0.0}, {"member": "O", "note": "It has no larger supercell.", "r²SCAN+rVV10": 1.0, "HSE06": 1.0, "DD-RSH-CAM": 1.0}, {"member": "F", "r²SCAN+rVV10": 0.0, "HSE06": 2.0, "DD-RSH-CAM": 0.0}, {"member": "Si", "r²SCAN+rVV10": -1.0, "HSE06": -1.0, "DD-RSH-CAM": -1.0}, {"member": "S", "r²SCAN+rVV10": 1.0, "HSE06": 1.0, "DD-RSH-CAM": 1.0}, {"member": "Cl", "r²SCAN+rVV10": 2.0, "HSE06": 2.0, "DD-RSH-CAM": 2.0}, {"member": "Ge", "r²SCAN+rVV10": -1.0, "HSE06": -1.0, "DD-RSH-CAM": -1.0}, {"member": "As", "r²SCAN+rVV10": 0.0, "HSE06": 0.0, "DD-RSH-CAM": 0.0}, {"member": "Se", "r²SCAN+rVV10": 1.0, "HSE06": 1.0, "DD-RSH-CAM": 1.0}, {"member": "Sn", "r²SCAN+rVV10": -1.0, "HSE06": -1.0, "DD-RSH-CAM": -1.0}, {"member": "Sb", "r²SCAN+rVV10": 0.0, "HSE06": 0.0, "DD-RSH-CAM": 0.0}, {"member": "Te", "r²SCAN+rVV10": 1.0, "HSE06": 1.0, "DD-RSH-CAM": 1.0}, {"member": "I", "r²SCAN+rVV10": 2.0, "HSE06": 2.0, "DD-RSH-CAM": 2.0}, {"member": "Bi", "r²SCAN+rVV10": 0.0, "HSE06": 0.0, "DD-RSH-CAM": 0.0}], "agreement": {"all methods": {"on_each_member's_sign": {"agree": 11, "disagree": 0, "too_close_to_tell": 6}, "on_each_pair's_order": {"agree": 102, "disagree": 4, "too_close_to_tell": 30}}, "HSE06 against r²SCAN+rVV10": {"on_each_member's_sign": {"agree": 11, "disagree": 0, "too_close_to_tell": 6}, "on_each_pair's_order": {"agree": 102, "disagree": 4, "too_close_to_tell": 30}, "mean_difference": 0.118, "mean_absolute_difference_as_percent_of_the_mean_size": 14.3, "mean_absolute_difference_in_changes_between_members_as_percent_of_their_mean_size": 18.6}, "DD-RSH-CAM against r²SCAN+rVV10": {"on_each_member's_sign": {"agree": 11, "disagree": 0, "too_close_to_tell": 6}, "on_each_pair's_order": {"agree": 108, "disagree": 0, "too_close_to_tell": 28}, "mean_difference": 0.0, "mean_absolute_difference_as_percent_of_the_mean_size": 0.0, "mean_absolute_difference_in_changes_between_members_as_percent_of_their_mean_size": 0.0}}}, {"quantity": "the distance from the guest to its nearest atom at that charge, in Å", "methods_and_checks": ["It is VASP's, in the first supercell, after a search in PBEsol, and wasn't checked against measurement. Each functional relaxes from the last one's structure, and stops once it's predicted to gain under 8 meV more (16 in r²SCAN, after its first step), so distances may be a few hundredths of an Å off its own minimum, or still the last one's."], "members": [{"member": "H", "r²SCAN+rVV10": 1.95}, {"member": "B", "r²SCAN+rVV10": 2.24}, {"member": "C", "r²SCAN+rVV10": 2.23}, {"member": "N", "r²SCAN+rVV10": 2.26}, {"member": "O", "note": "It has no larger supercell.", "r²SCAN+rVV10": 2.33}, {"member": "F", "r²SCAN+rVV10": 2.23}, {"member": "Si", "r²SCAN+rVV10": 2.52}, {"member": "S", "r²SCAN+rVV10": 2.62}, {"member": "Cl", "r²SCAN+rVV10": 2.81}, {"member": "Ge", "r²SCAN+rVV10": 2.53}, {"member": "As", "r²SCAN+rVV10": 2.6}, {"member": "Se", "r²SCAN+rVV10": 2.69}, {"member": "Sn", "r²SCAN+rVV10": 2.67}, {"member": "Sb", "r²SCAN+rVV10": 2.71}, {"member": "Te", "r²SCAN+rVV10": 2.81}, {"member": "I", "r²SCAN+rVV10": 2.97}, {"member": "Bi", "r²SCAN+rVV10": 2.78}]}]}